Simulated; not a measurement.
{"formula": "Ba2AlSbSe5", "space_group": "Cmc2_1", "property": "relaxed structure and formation energy", "method": {"name": "r²SCAN+rVV10", "program": "dft", "known_error": "On compounds with a large volume per atom in our tests, it missed measured formation enthalpies by 0.06 eV per atom and volumes by 1.7% on average. Its competing phases and elements may have used any of our builds. Put on one zero, their energies agreed within 0.13 meV per atom in nine of ten, but about one magnetic run in fifty ended in another state."}, "notes": ["A learned potential took the relaxation's first steps, and DFT finished it. No distortion of lower symmetry was looked for, except any that an order of spins or orbitals brings, so the crystal may be unstable against one.", "The values with spin–orbit coupling rest on a further run, with no atom moved. All the others leave it out.", "The hull is built from a list of measured and predicted phases of these elements, in the same method. Most of those were relaxed by a learned potential and then loosely by DFT, which in a few left the potential's cell as it was.", "A label such as Ba1 counts that element's sites, in the structure's order.", "The formation energy is relative to bcc Ba, fcc Al, rhombohedral Sb and trigonal Se.", "Our list of phases has no other structure of this formula, so none was compared.", "The gap in r²SCAN+rVV10 is typically 20 to 30% too narrow, by our tests."], "values": {"formation_energy_eV_per_atom": -1.484, "energy_above_hull_meV_per_atom": 13, "cohesive_energy_eV_per_atom": 4.21, "band_gap_eV": 1.6, "gap_is_direct": false, "least_direct_gap_eV": 1.89, "density_g_per_cm3": 5.17, "volume_Å3_per_atom": 29.18, "magnetic_order": "none", "formation_energy_with_spin_orbit_eV_per_atom": -1.48, "band_gap_with_spin_orbit_eV": 1.53, "least_direct_gap_with_spin_orbit_eV": 1.79, "dimensions_of_bonding": 3, "is_polar": true, "nearest_neighbours_Å": {"Al–Se": 2.35, "Sb–Se": 2.62, "Ba–Se": 3.23}, "neighbours": {"Ba1 and Ba2": "8 Se at 3.23 to 3.80 Å", "Al": "4 Se (1 at 2.35, 1 at 2.43 and 2 at 2.49 Å) [AlSe₄ tetrahedron, angles 104 to 115°]", "Sb": "6 Se at 2.62 to 3.34 Å", "Se1": "2 Al at 2.49 Å (115° apart), 1 Sb at 3.34 Å and 2 Ba at 3.52 and 3.80 Å", "Se2": "2 Sb at 2.82 Å (96° apart) and 3 Ba (1 at 3.27 and 2 at 3.32 Å)", "Se3": "1 Al at 2.43 Å, 2 Sb at 3.00 Å and 3 Ba (2 at 3.51 and 1 at 3.61 Å)", "Se4": "1 Sb at 2.62 Å and 4 Ba (2 at 3.25 and 2 at 3.27 Å)", "Se5": "1 Al at 2.35 Å and 4 Ba (2 at 3.23 and 2 at 3.26 Å)"}, "shortest_distances_of_other_pairs_Å": {"Al–Sb": 3.81, "Ba–Al": 3.96}, "lowest_mixture_of_other_formulas": [{"formula": "Ba5Al2Se8", "space_group": "Cmce", "share_of_atoms": 0.417, "formation_energy_eV_per_atom": -2.004, "structure_is_by_analogy": true}, {"formula": "BaSb2Se4", "space_group": "P2_1/c", "share_of_atoms": 0.389, "formation_energy_eV_per_atom": -0.944, "structure_is_from": "the Materials Project"}, {"formula": "BaAl2Se4", "space_group": "Cccm", "share_of_atoms": 0.194, "formation_energy_eV_per_atom": -1.517, "structure_is_from": "the Materials Project"}], "energy_above_that_mixture_meV_per_atom": 13}, "structure": {"cell": {"a": 4.199, "b": 18.597, "c": 13.451}, "sites": [["Ba", "4a", 0, 0.1157, 0], ["Ba", "4a", 0, 0.1297, 0.3587], ["Al", "4a", 0, 0.4472, 0.2663], ["Sb", "4a", 0, 0.2039, 0.6548], ["Se", "4a", 0, 0.0251, 0.6747], ["Se", "4a", 0, 0.291, 0.0149], ["Se", "4a", 0, 0.3207, 0.3102], ["Se", "4a", 0, 0.3435, 0.6776], ["Se", "4a", 0, 0.494, 0.9211]], "relaxed_in": "r²SCAN+rVV10", "before_relaxation": {"source": "a calculated one from the Alexandria database", "space_group": "Cmc2_1", "cell": {"a": 4.246, "b": 18.94, "c": 13.639}, "sites": [["Ba", "4a", 0, 0.1163, 0], ["Ba", "4a", 0, 0.1278, 0.3584], ["Al", "4a", 0, 0.4442, 0.2625], ["Sb", "4a", 0, 0.2046, 0.6544], ["Se", "4a", 0, 0.0306, 0.6696], ["Se", "4a", 0, 0.2906, 0.0142], ["Se", "4a", 0, 0.3193, 0.3073], ["Se", "4a", 0, 0.3447, 0.6773], ["Se", "4a", 0, 0.4964, 0.9157]]}}, "notes_on_the_results": {"notes": ["Through its 8 Se, Ba1 shares faces with 3 Ba, edges with 3 Ba, 2 Al and 3 Sb, and corners with 4 Ba, 2 Al and 3 Sb. Through its 8 Se, Ba2 shares faces with 3 Ba, edges with 3 Ba, 2 Al and 3 Sb, and corners with 4 Ba, 1 Al and 3 Sb. Through its 4 Se, Al shares edges with 4 Ba and 2 Sb, and corners with 3 Ba and 2 Al (Al–Se–Al 115°). Through its 6 Se, Sb shares edges with 6 Ba, 2 Al and 2 Sb, and corners with 6 Ba.", "No moments survive from a start with parallel spins.", "The band gap is indirect, from a point near k = (0.23, 0.92, 0) to a point near k = (0, 0.77, 0). The least direct gap lies at a point near k = (0, 0.83, 0). Here k is in the reciprocal axes of the conventional cell."]}, "run_times": {"relaxation_and_ground_state": ["The learned potential PET-MAD, first guess at the structure, which DFT may not use (18 atoms): 15 s on 4 vCPUs (AMD EPYC).", "r²SCAN+rVV10 single point, 2 runs (18 atoms, 20 k-points): 22 s and 50 s (spin-polarised) on 4 vCPUs (AMD EPYC).", "r²SCAN+rVV10 single point (18 atoms, 80 k-points): 20 s on 16 vCPUs (AMD EPYC).", "r²SCAN+rVV10 relaxation (18 atoms, 20 k-points, 7 steps): 22 s on 16 vCPUs (AMD EPYC).", "r²SCAN+rVV10 single point with band energies, 2 runs (18 atoms, 20 k-points): 14 s (bands at 13 k-points) and 40 s (bands at 54 k-points) on 16 vCPUs (AMD EPYC).", "r²SCAN+rVV10 single point with band energies (18 atoms, 20 k-points, bands at 10 k-points): 29 s on 4 vCPUs (AMD EPYC).", "r²SCAN+rVV10+SOC single point with band energies (18 atoms, 20 k-points, bands at 12 k-points): 43 s on 16 vCPUs (AMD EPYC).", "Together these used 45 vCPU-minutes."]}}